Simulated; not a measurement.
{"formula": "Cu5ZnIn2", "space_group": "P4/mmm", "property": "Bader charges", "method": {"name": "r²SCAN, with Bader's analysis of the density", "program": "our DFT code", "known_error": "In our tests on over 100 crystals, our DFT code's and VASP's mean charges of an element differed by 0.01 e in the median, and by about 0.3 e at most, in perchlorates, where our DFT code's match a calculation with all the electrons."}, "notes": ["Sites are numbered by element in the order of the structure's list, and are given only where an element's atoms differ by 0.05 e or more.", "A Bader charge is not an oxidation state: in a salt it's usually smaller, and in an alloy it also counts how the atoms share the space.", "Our own script averages the atoms' charges, and gives any maximum of the density on a bond between two like atoms of a non-metal or metalloid to those atoms.", "Electrons between the atoms, as in an electride, count as an atom's unless the density has a maximum there."], "values": {"mean_charges_e": {"Cu": -0.15, "Zn": 0.15, "In": 0.3}, "charges_of_unlike_sites_e": {"Cu1": -0.05, "Cu2": -0.18}, "mean_basin_volumes_Å3": {"Cu": 13.3, "Zn": 13.3, "In": 16.6}}, "structure": {"cell": {"a": 4.311, "c": 6.09}, "sites": [["Cu", "1a", 0, 0, 0], ["Cu", "4i", 0, 0.5, 0.2472], ["Zn", "1d", 0.5, 0.5, 0.5], ["In", "1b", 0, 0, 0.5], ["In", "1c", 0.5, 0.5, 0]], "relaxed_in": "r²SCAN", "starting_structure": "a calculated one from the Open Quantum Materials Database"}, "ground_state": {"method": "r²SCAN", "program": "our DFT code", "energy_above_hull_meV_per_atom": 79, "magnetic_order": "none"}, "run_times": {"this_property": ["Our DFT code, r²SCAN single point with Bader charges (8 atoms, 768 k-points): 48 s on 4 vCPUs (Intel Xeon)."]}}